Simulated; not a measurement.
{"formula": "NaMnTiS4", "space_group": "P2/m", "property": "magnetic ground state among collinear orders", "method": {"name": "r²SCAN", "program": "dft", "known_error": "On metals of V to Ni other than oxides and halides in our tests, it told rightly whether a magnet has a net moment or is an antiferromagnet in 82 of 96, made strong magnets' net moments 14% too large on average, and gave moments to 13 of 22 that have no magnetic order. Its competing phases and elements may have used any of our builds. Put on one zero, their energies agreed within 0.13 meV per atom in nine of ten, but about one magnetic run in fifty ended in another state."}, "notes": ["The moments are spins alone, and a site's is that within a sphere whose radius is about 0.4 of its atom's shortest bond.", "A label such as S1 counts that element's sites, in the structure's order.", "The polarisation is averaged over about 0.1 eV.", "In our tests r²SCAN made most magnetic metals' net moments too large, a few by over half. A weak moment can be several times too large, and even a large one may not be real.", "Without a U, r²SCAN can turn an insulating sulfide or selenide with moments into a metal, as r²SCAN did GaV₄S₈ in our tests, though most such metals had no gap in HSE06 either."], "caution": "Some of these results are doubtful; see the notes after them.", "values": {"magnetic_order": "ferromagnetic", "kind_of_order_is_decided_in_this_method": false, "net_moment_μB_per_formula_unit": 4.0, "magnetisation_T": 0.32, "site_moments_μB": {"Mn": 3.67, "Ti": 0.19, "S1": -0.05, "S2": -0.04}, "spin_polarisation_at_fermi_level_percent": 98, "whole_band_gap_of_the_insulating_spin_eV": 0.76, "list_of_orders": [{"order": "parallel spins", "energy_meV_per_magnetic_atom": 0}, {"order": "spins opposed in none of the Mn–Mn pairs at 3.52 Å, none at 5.99 Å and all at 6.89 Å", "energy_meV_per_magnetic_atom": 1.4}, {"order": "spins opposed in all of the Mn–Mn pairs at 3.52 Å, all at 5.99 Å and all at 6.89 Å", "energy_meV_per_magnetic_atom": 15.1}, {"order": "spins opposed in all of the Mn–Mn pairs at 3.52 Å, all at 5.99 Å and half at 6.89 Å", "energy_meV_per_magnetic_atom": 16.5}]}, "structure": {"cell": {"a": 5.994, "b": 3.525, "c": 6.887, "beta": 89.99}, "sites": [["Na", "1a", 0, 0, 0], ["Mn", "1h", 0.5, 0.5, 0.5], ["Ti", "1c", 0, 0, 0.5], ["S", "2m", 0.331, 0, 0.695], ["S", "2n", 0.1664, 0.5, 0.298]], "relaxed_in": "r²SCAN", "starting_structure": "a calculated one, made by putting other elements into a structure from the Materials Project or the Crystallography Open Database and relaxing it with the learned potential PET-OMat"}, "ground_state": {"method": "r²SCAN", "program": "dft", "energy_above_hull_meV_per_atom": 19}, "notes_on_the_results": {"notes": ["By their coarse meshes of k-points, the list's energies can be several meV off.", "The magnetic order is undecided, since the lowest states are too close to rank with confidence. One of them has opposed spins and no net moment, and the values are for another.", "This is the lowest state found from ten collinear starts. The list's distances and energies, per Mn, are from rougher runs with fewer k-points, on the structure relaxed from parallel spins. With the full k-points, and relaxed only where that promised a gain, the best other state lies 1.0 meV per Mn higher. The list leaves out further states, from +22 up.", "It is a half-metal, with its gap in the minority spin."]}}